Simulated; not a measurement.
{"fragment": "CN", "formula": "CN", "face": "HfN(100)", "about": "Part of a network of reactions for the thermal atomic layer deposition of HfN on itself. The slab was cut from the crystal at rev-vdW-DF2's lattice (a = 4.529 Å), and is 6.9 Å thick, with its lowest 50% of atoms held and Hf and N outermost. In rev-vdW-DF2 it had the lowest surface energy of 6 endings with the film's own formula, of 6 low-index faces that aren't polar, each in its smallest cell. In rev-vdW-DF2's tests of this slab with Cl, CO and an adatom, a finer k-mesh than the energies' moved an energy of adsorption by up to 0.02 eV (1.1%), a wider cell (where the site was the same) by 0.01 eV (0.6%), and more held layers by 0.07 eV (3.0%), where the percentages are of those energies' mean size. Its low work function can bring the program's warning of density in the vacuum, but 7.5 Å more vacuum moved the energies of NH₃, NH₂ and Br by at most 0.001 eV (0.1% of their binding). Vibrations are taken on a rigid slab, so by the reduced mass the stretch of a bond to one of its N, other than H's, can be a quarter or more too low.", "method": "Plane-wave PAW DFT. rev-vdW-DF2 made the structures and vibrations, from starts that learned potentials proposed, and r²SCAN+rVV10, optB88-vdW and RPBE are single points on those structures. optB88-vdW is close kin to rev-vdW-DF2, so their agreement shows little, and RPBE has no dispersion, so it binds large fragments too weakly. A star marks what is adsorbed. Each fragment is alone in its cell on a clean face, where a film that grows is crowded and rough. Energies are electronic, with no zero-point energy unless they say so. The slab is Hf40N40, with its lowest 40 atoms held, in a cell of 1.03 nm² by 22.5 Å, with a dipole correction. Its k-mesh is 2×2 shifted for structures and 3×3 for energies, which are extrapolated from a Gaussian smearing of 0.2 eV. Each energy had a search for lower electronic states. rev-vdW-DF2's also tested for a magnet, and the other methods have spin only where it found one. Free molecules and solids were relaxed in rev-vdW-DF2 too, in cells and meshes of their own, and each method has one cutoff for them and the slab. Atoms count as bonded within 1.22 times the sum of their covalent radii plus 0.1 Å, and hollows of different stacking aren't told apart. Wavenumbers are with the slab held still, so by the reduced mass the stretch of a bond to one of its atoms is too low, by up to about half where that atom is much the lighter.", "search": "The learned potential PET-MAD relaxed 40 starts, which were made by docking it at random sites. It then tried 16 changes to the lowest. Another learned potential relaxed 48 more starts. DFT relaxed 2 of the proposed structures.", "known_errors": ["Against 9 binding energies of H, O and small molecules on Ru, Rh and Ir, derived from measurements, the mean absolute error was 0.33 eV (29% of the mean size) in rev-vdW-DF2, 0.49 (43%) in r²SCAN+rVV10, 0.33 (29%) in optB88-vdW and 0.29 (25%) in RPBE. In rev-vdW-DF2, all of them were too strong. RPBE's error is mostly that of NH₃ and two alkanes, which it binds too weakly or not at all. In rev-vdW-DF2, 7 differences between them of over 0.2 eV (0.61 on average) were 25% off, and 100% had the right sign. So rev-vdW-DF2 missed our pass mark (0.2 eV and 25%, with differences under 50% off and 85% right in sign). Trends between faces are barely tested. No measured case had a halogen, a precursor or a large ligand, or was on Mo or a compound.", "A random 75 early fragments were searched again, about three times as hard and from another seed. In rev-vdW-DF2 that found a state over 0.1 eV lower (3% of a mean formation energy) in 6 of them, by at most 0.8 eV. The larger ones among them had had about 50 to 65 starts on PET-MAD, where later ones have 112."], "formation_energy_eV": {"reaction": "CH4(g) + NH3(g) → CN* + 3.5 H2(g)", "rev-vdW-DF2": 1.37, "r²SCAN+rVV10": 1.41, "optB88-vdW": 1.12, "RPBE": 1.75, "range": "0.63 eV, 45% of their mean size (0.29 eV without RPBE)", "signs": "agree"}, "in_rev-vdW-DF2": {"bonded": "C to 2 Hf; N to 1 Hf", "bonds_to_the_slab_Å": {"C1–Hf(s)": [2.39, 2.65], "N2–Hf(s)": [2.37]}, "own_bonds_Å": {"C1–N2": 1.19}, "bader_charge_e": -0.87, "bader_charges_e": {"C1": 0.54, "N2": -1.41}, "work_function_eV": {"clean": 2.87, "with_it": 3.45}, "d_band_centre_of_the_bonded_atoms_when_clean_eV": 1.44, "largest_move_of_a_slab_atom_Å": 0.16, "wavenumbers_cm-1": "145 191 294 312 345 1950", "poses_and_their_eV_above_it_on_the_structures_mesh": [["C to 2 Hf; N to 1 Hf", 0.0], ["C to 1 Hf", 0.29]], "structure_Å": "C1 0.00 0.00 1.96; N2 0.36 -1.08 2.29; Hf(s) -0.42 1.27 -0.01; Hf(s) 0.57 -1.72 0.02"}, "run_times": ["a search for a fragment's poses with the learned potential PET-MAD (82 atoms): 102 s on 16 vCPUs (AMD EPYC).", "relaxations with a learned potential, and not DFT (82 atoms): 7 s on one shared H100.", "rev-vdW-DF2 relaxation of a slab, 3 runs (80 to 82 atoms): 41 to 96 s each on 16 vCPUs (AMD EPYC).", "rev-vdW-DF2 single point on a slab, with a search for lower electronic states, 3 runs (80 to 82 atoms): 29 to 1,963 s each on 16 vCPUs (AMD EPYC, Intel Xeon).", "r²SCAN+rVV10 single point on a slab, with a search for lower electronic states, 2 runs (80 to 82 atoms): 248 to 399 s each on 16 vCPUs (Intel Xeon).", "optB88-vdW single point on a slab, with a search for lower electronic states, 2 runs (80 to 82 atoms): 68 to 164 s each on 16 vCPUs (Intel Xeon).", "RPBE single point on a slab, with a search for lower electronic states, 2 runs (80 to 82 atoms): 51 to 109 s each on 16 vCPUs (AMD EPYC).", "rev-vdW-DF2 force constants of an adsorbate by finite differences in the DFT code (82 atoms): 376 s on 16 vCPUs (Intel Xeon)."]}